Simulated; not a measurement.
{"formula": "CoMnIO6", "space_group": "P-31c", "property": "effective masses", "method": {"name": "r²SCAN+U without spin–orbit coupling or phonons, as the bare bands' conductivity masses, averaged over each edge's carriers at 300 K", "program": "The DFT code and BoltzTraP2 26.3.1"}, "notes": ["A carrier's mass is the harmonic mean over directions.", "The distance to the next band is the least at one k-point, among the states within 0.1 eV of the edge.", "The moments are held in their order, which a real crystal may have lost at 300 K. Another order, even of nearly the same energy, can halve or double a heavy mass.", "These masses can depend strongly on the U, and with the same U two codes differed by a quarter in one of our tests. Real carriers in such a crystal may hop as small polarons, which are left out.", "The remaining notes are on the crystal's structure and ground state.", "In our tests on oxides of divalent Mn or Ni, the gap in r²SCAN with a U was mostly too narrow, by up to 1.8 eV.", "r²SCAN+U can choose the wrong magnetic order, or give one to a crystal that really has none."], "caution": "Some of these results are doubtful; see the notes after them.", "structure": {"cell": {"a": 4.947, "c": 9.349}, "sites": [["Co", "2c", "1/3", "2/3", 0.25], ["Mn", "2b", 0, 0, 0], ["I", "2d", "2/3", "1/3", 0.25], ["O", "12i", 0.0021, 0.3618, 0.6384]], "relaxed_in": "r²SCAN+U (U = 2.3 eV on Co and 1.7 eV on Mn)", "starting_structure": "a calculated one from the Alexandria database"}, "values": {"electron_mass_mₑ": 0.76, "electron_masses_by_direction_mₑ": {"in the ab plane": 0.76, "along c": 0.77}, "electron_density_of_states_mass_mₑ": 0.71, "effective_density_of_conduction_states_at_300_K_per_cm3": 1.5e+19, "conduction_bottom_at": "Γ", "distance_to_the_next_conduction_band_of_its_spin_eV": 0.52, "hole_mass_mₑ": 15, "hole_masses_by_direction_mₑ": {"in the ab plane": 13, "along c": 23}, "hole_density_of_states_mass_mₑ": 19, "effective_density_of_valence_states_at_300_K_per_cm3": 2.1e+21, "valence_top_at": "L", "distance_to_the_next_valence_band_of_its_spin_eV": 0.0}, "ground_state": {"method": "r²SCAN+U", "program": "dft", "energy_above_hull_meV_per_atom": 42, "magnetic_order": "antiferromagnetic"}, "notes_on_the_results": {"on_the_method": {"known_error": "We have no test on magnets or on bands as narrow as its holes', whose masses depend strongly on the functional and the U, and whose real carriers often hop as small polarons."}}, "run_times": {"this_property": ["r²SCAN+U single point with band energies, 5 runs (18 atoms, 256 k-points, spin-polarised): from 29 s (bands at 58 k-points) to 78 s (bands at 296 k-points) on 16 vCPUs (Intel Xeon), summing to 4.6 min.", "BoltzTraP2, band interpolation and Boltzmann transport (18 atoms, 12 bands, 363 irreducible k-points): 9 s on 4 vCPUs (AMD EPYC).", "Together these used 74 vCPU-minutes."]}}